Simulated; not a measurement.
{"formula": "RbSrBr3", "space_group": "R-3", "property": "electric field gradients and quadrupole couplings", "method": {"name": "r²SCAN+rVV10", "program": "dft", "known_error": "In our tests on 74 crystals, 83 quadrupole couplings of various elements lay typically 10% from the measured ones, and within 25% four times in five, though small ones can be far off."}, "notes": ["The gradients are for atoms at rest. Vzz is the tensor's principal value of largest size. A coupling is the size of eQVzz/h, for the isotope's tabulated quadrupole moment Q (Stone, IAEA, INDC(NDS)-0833, 2021).", "The remaining notes are on the crystal's structure and ground state.", "The gap of a halide in r²SCAN+rVV10 is typically 25 to 35% too narrow, by our tests."], "caution": "The crystal's structure or ground state is in some doubt; see the notes after the results.", "structure": {"cell": {"a": 8.011, "c": 21.898}, "sites": [["Rb", "6c", 0, 0, 0.138], ["Sr", "6c", 0, 0, 0.3419], ["Br", "18f", 0.0169, 0.3952, 0.9201]], "relaxed_in": "r²SCAN+rVV10", "starting_structure": "a calculated one from the Alexandria database"}, "values": {"sites": {"Rb": {"Vzz_1e21_V_per_m2": 0.93, "asymmetry": 0.0, "isotope": "87Rb", "quadrupole_coupling_size_MHz": 2.99, "highest_NQR_line_MHz": 1.49}, "Sr": {"Vzz_1e21_V_per_m2": 0.0}, "Br": {"Vzz_1e21_V_per_m2": -3.2, "asymmetry": 0.72, "Vzz_axis": "at 85° to its shortest bond (to Sr)", "isotope": "79Br", "quadrupole_coupling_size_MHz": 23.9, "highest_NQR_line_MHz": 12.9}}}, "ground_state": {"method": "r²SCAN+rVV10", "program": "dft", "energy_above_hull_meV_per_atom": 54, "magnetic_order": "none"}, "notes_on_the_results": {"notes": ["By Löwdin's projections, Br's p orbital along the axis of Vzz holds 1.88 electrons, and the two across it 1.84 each on average. These counts move charge from anions to cations, so they compare only between sites with like neighbours, and to about 0.03 electron. In our tests an imbalance of under 0.2 electron followed the gradient poorly.", "At Sr, Vzz is under 0.005 in size, and is counted as zero.", "The remaining notes are on the crystal's structure and ground state.", "Another structure of this formula, one built by analogy with a form of RbSrI₃, in space group Cmcm, lies 36 meV per atom below the crystal."]}, "run_times": {"this_property": ["r²SCAN+rVV10 single point with electric field gradients (10 atoms, 100 k-points): 36 s on 4 vCPUs (Intel Xeon).", "r²SCAN+rVV10 single point (10 atoms, 100 k-points): 32 s on 4 vCPUs (Intel Xeon).", "Together these used 4.5 vCPU-minutes."]}}